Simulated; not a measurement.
{"formula": "K5PtO2Te", "space_group": "P4/mmm", "property": "magnetic ground state among collinear orders", "method": {"name": "r²SCAN+rVV10", "program": "dft", "known_error": "On insulators without a U in our tests, it told rightly whether a magnet has a net moment or is an antiferromagnet in 124 of 135, missed measured ordered moments by 0.4 μB on average, and gave an order to 9 of 22 that really have none. Its competing phases and elements may have used any of our builds. Put on one zero, their energies agreed within 0.13 meV per atom in nine of ten, but about one magnetic run in fifty ended in another state."}, "notes": ["The moments are spins alone, and a site's is that within a sphere whose radius is about 0.4 of its atom's shortest bond.", "The values with spin–orbit coupling rest on a further run, with no atom moved and the spins started along c. All the others leave it out.", "Without a U, the gap in r²SCAN+rVV10 of a compound with moments on an open d shell can be several times too narrow.", "The magnetic orders were compared without spin–orbit coupling, which is strong on Pt, and can change which is lowest."], "caution": "Some of these results are doubtful; see the notes after them.", "structure": {"cell": {"a": 5.35, "c": 9.059}, "sites": [["K", "1a", 0, 0, 0], ["K", "4i", 0, 0.5, 0.2696], ["Pt", "1b", 0, 0, 0.5], ["O", "2g", 0, 0, 0.2868], ["Te", "1c", 0.5, 0.5, 0]], "relaxed_in": "r²SCAN+rVV10", "starting_structure": "a calculated one from the Alexandria database"}, "values": {"magnetic_order": "antiferromagnetic", "kind_of_order_is_decided_in_this_method": true, "net_moment_μB_per_formula_unit": 0.0, "site_moments_μB": {"Pt": [0.39, -0.39], "O": [0.21, -0.21]}, "with_spin_orbit": {"sizes_of_spin_moments_μB": {"Pt": 0.38, "O": 0.2}}, "without_it_on_the_same_k_points": {"sizes_of_spin_moments_μB": {"Pt": 0.39, "O": 0.21}}, "list_of_orders_from_another_structure_or_filling": [{"order": "the ground state's order (spins opposed in half of the Pt–Pt pairs at 5.34 Å and all at 9.07 Å)", "energy_meV_per_magnetic_atom": -58}, {"order": "spins opposed in half of the Pt–Pt pairs at 5.34 Å and none at 9.07 Å", "energy_meV_per_magnetic_atom": -58}, {"order": "spins opposed in 1/4 of the Pt–Pt pairs at 5.34 Å and all at 9.07 Å", "energy_meV_per_magnetic_atom": -57}, {"order": "parallel spins", "energy_meV_per_magnetic_atom": 0}, {"order": "spins opposed in all of the Pt–Pt pairs at 5.34 Å and none at 9.07 Å", "energy_meV_per_magnetic_atom": 26}]}, "ground_state": {"method": "r²SCAN+rVV10", "program": "dft", "energy_above_hull_meV_per_atom": 0}, "notes_on_the_results": {"notes": ["By their coarse meshes of k-points, the list's energies can be several meV off.", "Spins are opposed in half of the Pt–Pt pairs at 5.35 Å and in all at 7.57 Å. The spins form alternating (101) layers, 4.6 Å apart.", "This is the lowest state found from eight collinear starts. The list's distances and energies, per Pt, are from rougher runs with fewer k-points, on the structure to which parallel spins first relaxed. With the two compared states relaxed and with the full k-points, this state lies 2.2 meV per Pt below parallel spins. The list leaves out further states, from +1.1 up. In the list, the states at 0 and +26 are metals.", "Parallel spins gain 61 meV per Pt by a distortion that changes the crystal's symmetry, to which an opposed order led, and the comparison allows for that.", "In its magnetic order, a distortion shifts atoms by up to 0.04 Å, which is averaged out in the structure that is given.", "The list is from before parallel spins gained 61 meV per Pt, so its differences hold much of that gain, and aren't couplings of the spins."]}}